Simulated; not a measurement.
{"formula": "Co2TiGa", "space_group": "Fm-3m", "property": "surface energy and work function", "of": {"face": "(1 0 0)", "termination": "half a plane of Co, with TiGa at 1.42 Å beneath it as cut"}, "method": {"name": "r²SCAN on a slab", "program": "dft", "known_error": "In our r²SCAN tests on four faces of Fe and Ni, work functions were 0.25 to 1.0 eV too low, and Fe's mean surface energy matched measurement; other magnets' are untested."}, "notes": ["The slab was started in the crystal's magnetic order, and no other was tried at the face.", "The surface stress is rough: in our test on one face of a metal, it went from 0.8 to 1.9 N/m with the mesh and the thickness.", "The moments are sizes, for each element's outermost atoms, however deep those lie. Each is within a sphere whose radius is about 0.4 of its atom's shortest bond, so a change in that bond at the face changes the value by that alone.", "The cut leaves half of one plane on each side, and a face that ends in a whole plane can have very different values.", "The cut breaks 23.1 Co–Co (2.84 to 2.94 Å), 23.1 Co–Ga (2.52 Å), 23.1 Co–Ti (2.52 Å) and 11.5 Ti–Ga (2.84 Å) bonds per nm², for the two new faces together.", "The slab is bare and stoichiometric. A learned potential (PET-OMat) chose its cut and starting positions, from which r²SCAN relaxed it. A reconstruction may have been missed, and no other thickness was tried.", "The remaining notes are on the crystal's structure and ground state.", "r²SCAN can give a metal moments that are too large, or that the real one lacks, and can choose the wrong order."], "caution": "The crystal's structure or ground state is in some doubt; see the notes after the results.", "structure": {"cell": {"a": 5.817}, "sites": [["Co", "8c", 0.25, 0.25, 0.25], ["Ti", "4a", 0, 0, 0], ["Ga", "4b", 0.5, 0.5, 0.5]], "relaxed_in": "r²SCAN", "starting_structure": "a measured one from the Crystallography Open Database", "slab": {"atoms": 32, "thickness_A": 11.3, "surface_cell": {"a": 5.89, "b": 5.89, "gamma": 90.0}}}, "values": {"surface_energy_J_per_m2": 2.83, "work_function_eV": 4.21, "tensile_surface_stress_averaged_over_directions_N_per_m": 3.2, "outer_atoms_move_out_from_slab_middle_A": {"Co": -0.14}, "moment_within_spheres_of_topmost_atoms_μB": {"Co": 1.5}, "their_moment_within_spheres_in_the_crystal_μB": {"Co": 1.17}}, "ground_state": {"method": "r²SCAN", "program": "dft", "energy_above_hull_meV_per_atom": 0, "magnetic_order": "antiferromagnetic"}, "notes_on_the_results": {"notes": ["Another cut of this face gives 2.74 J/m², as the mean of its two sides.", "The remaining notes are on the crystal's structure and ground state.", "In its magnetic order, a distortion strains the crystal by up to 2.5%, which is averaged out in the structure that is given."]}, "run_times": {"this_property": ["The learned potential PET-OMat, first guess at the structure, which DFT may not use (8 atoms): 6 s on 4 vCPUs (Intel Xeon).", "The learned potential PET-OMat, screening and relaxations of candidate slabs, 3 runs (at most 96 atoms): from 29 s (1 face) to 1.8 min (7 faces) on 16 vCPUs, summing to 3.1 min.", "r²SCAN relaxation in a fixed cell, 6 runs (spin-polarised, cell with vacuum): from 25 s (16 atoms, 81 k-points, 5 steps) to 4.5 min (64 atoms, 27 k-points, 6 steps) on 16 vCPUs, summing to 14 min.", "r²SCAN single point, 10 runs (spin-polarised): from 23 s (16 atoms, 1,200 k-points) to 5.9 min (32 atoms, 104 k-points, cell with vacuum) on 16 vCPUs, summing to 17 min.", "r²SCAN single point (8 atoms, 2,080 k-points, spin-polarised): 1.8 min on 4 vCPUs (Intel Xeon 6975P-C).", "Together these used 9.3 vCPU-hours.", "These runs were for 6 cuts of its faces together."]}}